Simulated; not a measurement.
{"formula": "NiCrTiS4", "space_group": "Imma", "property": "lattice thermal conductivity", "of": {"temperature_K": 300}, "method": {"name": "the phonons' Boltzmann equation with three-phonon, four-phonon and isotope scattering but none by electrons or spins, and wave-like tunnelling between branches, on forces from r²SCAN", "program": "The DFT code, phono3py 4.13 and FourPhonon 1.3, with our own scripts for the force constants", "known_error": "In our test on six metals, against the lattice's part in published calculations that have the electrons' scattering, three came within 15% and three were about 2 to 4 times too high, and four carbides and nitrides that we checked for their high values were 4 to 9 times too high."}, "notes": ["The crystal is taken as perfectly ordered, and any mixing of its elements on one kind of site, as in a solid solution, would usually lower the conductivity, and greatly if their masses differ widely.", "The conductivity is a mean over directions, for the perfect lattice as it is at 0 K, whether or not that survives to this temperature.", "The force constants were fitted to the forces in 100 randomly displaced supercells, without the long-range forces of Born charges, which need a gap.", "The forces are those of the ferrimagnetic state that was calculated, at 0 K. Heat that the spins carry is left out, and so is their scattering of phonons. That scattering would lower the lattice's part, above all where the spins are disordered.", "In r²SCAN the crystal has no gap, or one of under 0.1 eV. Heat that electrons carry, which is most of a good metal's, is left out, and so is their scattering of phonons. In our test, InAs, InSb and black phosphorus, whose calculated gaps are under 0.1 eV, came within 13% of their measured conductivities. Cu, TiC and θ-TaN came within 15% of the lattice's part in published calculations that have that scattering, but W was 4 times as high. Al was about 2 to 3.5 times as high as published even without it. TiN, HfN, TaC and NbC, which were checked for their high values, were 4 to 9 times as high as published lattice parts.", "The strongest bonds set the cubic forces' share, which says little of a loosely held atom.", "The carriers' medians are weighted by the heat that each mode carries, and that of the free path needn't be the product of the other two. These medians follow whichever modes still carry the heat, so more scattering can raise them.", "Branches are counted from the lowest at each wavevector.", "The phonons' mesh has 490 wavevectors, and a listed mode's share of the heat is that of all its equivalent wavevectors together. The modes nearest Γ also stand for the longer waves that the mesh misses, so their shares, and those of the lowest frequencies, depend on the mesh.", "Tunnelling between branches is in the conductivity, and is left out of the shares of the heat and of the medians.", "An element's sites are numbered in the order in which the structure lists them.", "The heat capacity and the diffusivity too are the vibrations' alone.", "The supercells' electrons are smeared by 0.2 eV, which weakens any anomaly that comes from the Fermi surface.", "Wavevectors q are in the reciprocal axes of the conventional cell.", "The remaining notes are on the crystal's structure and ground state.", "Without a U, r²SCAN can turn an insulating sulfide or selenide with moments into a metal, as r²SCAN did GaV₄S₈ in our tests, though most such metals had no gap in HSE06 either.", "r²SCAN can give a metal moments that are too large, or that the real one lacks, and can choose the wrong order."], "structure": {"cell": {"a": 7.074, "b": 7.109, "c": 9.53}, "sites": [["Ni", "4e", 0, 0.25, 0.6192], ["Cr", "4a", 0, 0, 0], ["Ti", "4c", 0.25, 0.25, 0.25], ["S", "8h", 0, 0.0125, 0.2528], ["S", "8i", 0.2285, 0.25, -0.0047]], "relaxed_in": "r²SCAN", "starting_structure": "a calculated one, made by putting other elements into a structure from the Materials Project or the Crystallography Open Database and relaxing it with the learned potential PET-OMat"}, "values": {"conductivity_W_per_m_K": 6.6, "conductivity_by_axis_W_per_m_K": {"a": 6.0, "b": 8.0, "c": 5.7}, "isotopically_pure_conductivity_W_per_m_K": 6.6, "conductivity_in_100_nm_grains_W_per_m_K": 3.7, "conductivity_by_axis_within_one_100_nm_grain_W_per_m_K": {"a": 3.7, "b": 4.4, "c": 2.8}, "frequency_below_which_heat_is_carried_in_100_nm_grains_cm-1": {"50%": 70, "90%": 186}, "percent_of_heat_by_the_lowest_three_branches_in_100_nm_grains": 66, "lattice_thermal_diffusivity_mm2_per_s": 3.1, "isochoric_heat_capacity_MJ_per_m3_K": 2.15, "heat_carriers": {"median_free_path_nm": 76, "median_speed_km_per_s": 3.1, "median_lifetime_ps": 21, "percent_of_heat_capacity_that_carries_half_the_heat": 0.47}, "frequency_below_which_heat_is_carried_cm-1": {"50%": 54, "90%": 145}, "percent_of_heat_by_frequency_cm-1": {"0 to 40": 31, "40 to 60": 31, "60 to 80": 14, "80 to 100": 7, "100 to 120": 4, "120 to 140": 3, "140 to 160": 3, "160 to 180": 2, "180 to 200": 1, "over 200": 5}, "percent_of_heat_by_branch": {"1": 27, "2": 28, "3": 25, "4": 3, "5": 1, "6": 1, "7 to 42": 15}, "modes_that_carry_the_most_heat": [{"branch": 3, "at": "q = (0, 1/7, 1/5)", "equivalent_wavevectors": 4, "frequency_cm-1": 58, "speed_km_per_s": 5.9, "lifetime_ps": 37, "percent_of_heat": 4.5}, {"branch": 3, "at": "q = (0, 1/7, 0)", "equivalent_wavevectors": 2, "frequency_cm-1": 42, "speed_km_per_s": 6.1, "lifetime_ps": 57, "percent_of_heat": 4.3}, {"branch": 2, "at": "q = (0, 0, 1/5)", "equivalent_wavevectors": 2, "frequency_cm-1": 24, "speed_km_per_s": 3.3, "lifetime_ps": 150, "percent_of_heat": 3.6}, {"branch": 1, "at": "q = (0, 1/7, 0)", "equivalent_wavevectors": 2, "frequency_cm-1": 23, "speed_km_per_s": 3.4, "lifetime_ps": 150, "percent_of_heat": 3.5}, {"branch": 3, "at": "q = (0, 0, 1/5)", "equivalent_wavevectors": 2, "frequency_cm-1": 37, "speed_km_per_s": 5.2, "lifetime_ps": 52, "percent_of_heat": 3.0}, {"branch": 3, "at": "q = (1/7, 0, 1/5)", "equivalent_wavevectors": 4, "frequency_cm-1": 55, "speed_km_per_s": 5.4, "lifetime_ps": 25, "percent_of_heat": 2.6}, {"branch": 3, "at": "q = (1/7, 1/7, 1/5)", "equivalent_wavevectors": 8, "frequency_cm-1": 70, "speed_km_per_s": 5.4, "lifetime_ps": 14, "percent_of_heat": 2.5}, {"branch": 1, "at": "q = (0, 0, 1/5)", "equivalent_wavevectors": 2, "frequency_cm-1": 22, "speed_km_per_s": 3.1, "lifetime_ps": 120, "percent_of_heat": 2.4}], "heat_capacity_weighted_anharmonic_linewidth_percent_of_frequency": 2.2, "cubic_forces_at_classical_thermal_displacements_percent_of_harmonic": 19, "four_phonon_percent_of_heat_carrying_phonons_scattering": 8, "tunnelling_percent_of_conductivity": 4}, "ground_state": {"method": "r²SCAN", "program": "dft", "energy_above_hull_meV_per_atom": 4, "magnetic_order": "ferrimagnetic"}, "notes_on_the_results": {"notes": ["The conductivity would be 9% higher without four-phonon scattering, and unchanged in the relaxation-time approximation.", "Our own correction for the longest sound waves, which phono3py's mesh samples poorly, gives 18% of the conductivity.", "The grains' walls are taken to scatter every phonon. The conductivity in grains includes 0.29 W/(m K) of tunnelling, which was calculated again with the walls' scattering added to the modes' widths. The values by axis within one grain include tunnelling.", "Tunnelling isn't calculated again for the mean values without four-phonon scattering and with one isotope of each element, but is held at 0.29 W/(m K).", "By the fitted force constants, the lowest optical mode at Γ is 90 cm⁻¹, moving the atoms mostly along a, with 59% of its kinetic energy on Ti, 19% on S (11% on S2) and 18% on Ni; and the lowest mode of the waves that double the cell, at q = (0, 1/2, 1/2), is 68 cm⁻¹, with 43% of its kinetic energy on S (23% on S2 and 20% on S1), 32% on Ti, 13% on Cr and 12% on Ni. A mode can be low because its atoms are heavy, so these shares needn't show which atom is held most loosely.", "A separate calculation of its harmonic spectrum, by frozen waves, found no imaginary mode at its own wavevectors."]}, "run_times": {"this_property": ["Drawing of randomly displaced supercells: 2 s on 4 vCPUs (AMD EPYC).", "r²SCAN single point, 104 runs (spin-polarised): from 41 s (42 atoms, 24 k-points) to 5.2 min (70 atoms, 50 k-points) on 16 vCPUs, summing to 2.8 h.", "phono3py and FourPhonon, phonon Boltzmann transport with three-phonon scattering and randomly sampled four-phonon processes, after a fit of force constants to given forces (14 atoms, 490 three-phonon q-points): 2.8 min on 16 vCPUs (Intel Xeon).", "Together these used 45 vCPU-hours."]}}